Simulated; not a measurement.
{"formula": "BaTe2F10", "space_group": "C2/c", "property": "orbital make-up of the electronic states", "method": {"name": "r²SCAN+rVV10, with Löwdin's projections of the states", "program": "our DFT code", "known_error": "In our tests on 61 crystals, our DFT code and VASP agreed within 0.05 eV on a centre and 1 point on a share nine times in ten, but another choice of orbitals often changes a share by 10 to 60% of itself, and typically moves a centre by 0.1 eV, or by 0.3 for an early metal's d and 0.7 for a metal's p."}, "notes": ["Our DFT code projects the states on free atoms' orbitals, made orthogonal by Löwdin's method, and our own script averages over energy, so counts and shares are approximate.", "A shell's centre is the mean energy of the middle 80% of its filled states, over all its element's atoms, and its marks are the means around their 10% and 90% points. Its count includes its share of the bonds, so a formally empty shell has one too.", "What a shell has below the lowest energy that is counted, as in the 2s bands of N, O and F, is left out, so its count can be short.", "Energies are from the valence-band top, and states are counted down to −12 eV, or −17 for Ba 5p and Te 5s. A shell may have gaps between its marks, so its centre is a mean and needn't be a level. Weight in a distant band can pull a mark far out, and the centre too.", "The shares of the highest filled and the lowest empty state are means over any states that are degenerate with them. Those within 0.3 eV can differ, since a flatter band nearby can outweigh that state.", "The rest of the states lies in shells that aren't named, such as most elements' outer s, or in no orbital, as between the atoms. Most metals' empty p shells aren't projected on, so their neighbours' counts and shares take in part of that weight.", "The empty d shell of Ba is projected on for the shares, and not for the counts.", "The d shell of Ba is wide enough to take in part of the neighbours' states, so its weight in the filled states can be too high.", "These states are calculated without spin–orbit coupling, which would split Ba 5p and Te 5p.", "The remaining notes are on the crystal's structure and ground state.", "The gap of a halide in r²SCAN+rVV10 is typically 25 to 35% too narrow, by our tests."], "values": {"filled_shells": {"Ba 5p": {"electrons_per_atom": 6.0, "centre_eV": -9.6, "lower_mark_eV": -10.1, "upper_mark_eV": -8.1}, "Te 5s": {"electrons_per_atom": 1.6, "centre_eV": -7.31, "lower_mark_eV": -10.4, "upper_mark_eV": -0.2}, "Te 5p": {"electrons_per_atom": 1.5, "centre_eV": -4.53, "lower_mark_eV": -5.7, "upper_mark_eV": -0.3}, "F 2p": {"electrons_per_atom": 5.6, "centre_eV": -3.02, "lower_mark_eV": -5.5, "upper_mark_eV": -1.6}}, "shares_within_0.3_eV_of_the_valence_band_top_percent": {"F 2p": 60, "Te 5s": 23, "Te 5p": 14, "Ba 5d": 1, "the rest": 2}, "shares_within_0.3_eV_of_the_conduction_band_bottom_percent": {"Te 5p": 56, "F 2p": 22, "Te 5s": 7, "Ba 5d": 3, "the rest": 13}, "shares_of_the_highest_filled_state_percent": {"F 2p": 60, "Te 5s": 23, "Te 5p": 14, "Ba 5d": 1, "the rest": 2}, "shares_of_the_lowest_empty_state_percent": {"Te 5p": 56, "F 2p": 21, "Te 5s": 7, "Ba 5d": 3, "the rest": 14}}, "structure": {"cell": {"a": 17.112, "b": 4.816, "c": 9.992, "beta": 111.54}, "sites": [["Ba", "4e", 0, 0.04, 0.25], ["Te", "8f", 0.1606, 0.452, 0.5642], ["F", "8f", 0.061, 0.2538, 0.555], ["F", "8f", 0.0737, 0.4389, 0.8695], ["F", "8f", 0.1094, 0.2747, 0.1522], ["F", "8f", 0.1676, 0.0968, 0.4625], ["F", "8f", 0.2024, 0.2612, 0.7485]], "relaxed_in": "r²SCAN+rVV10", "starting_structure": "a calculated one from the Materials Project"}, "ground_state": {"method": "r²SCAN+rVV10", "program": "our DFT code", "energy_above_hull_meV_per_atom": 0, "magnetic_order": "none"}, "notes_on_the_results": {"notes": ["The highest energy at which Ba 5p holds most of the states is −9.03 eV, and the next band begins 3.15 eV above that."]}, "run_times": {"this_property": ["Our DFT code, r²SCAN+rVV10 single point with density of states, 2 runs (26 atoms, 108 k-points, 864-point k-mesh for the density of states): 61 to 81 s each on 16 vCPUs (AMD EPYC).", "Of these, the runs added for the analysis of the shells (methods run: r²SCAN+rVV10) used 22 vCPU-minutes.", "Of these, the runs added for the analysis of the band edges (methods run: r²SCAN+rVV10) used 16 vCPU-minutes.", "A calculation may also rest on runs that weren't added for it."]}}